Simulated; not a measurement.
{"formula": "Cs3LiMg2Cl8", "space_group": "P-3m1", "property": "electric field gradients and quadrupole couplings", "method": {"name": "r²SCAN+rVV10", "program": "dft", "known_error": "In our tests on 74 crystals, 83 quadrupole couplings of various elements lay typically 10% from the measured ones, and within 25% four times in five, though small ones can be far off."}, "notes": ["The gradients are for atoms at rest. Vzz is the tensor's principal value of largest size. A coupling is the size of eQVzz/h, for the isotope's tabulated quadrupole moment Q (Stone, IAEA, INDC(NDS)-0833, 2021). A site's number counts its element's sites in the structure's order.", "The remaining notes are on the crystal's structure and ground state.", "The gap of a halide in r²SCAN+rVV10 is typically 25 to 35% too narrow, by our tests."], "structure": {"cell": {"a": 7.175, "c": 9.435}, "sites": [["Cs", "1a", 0, 0, 0], ["Cs", "2d", "1/3", "2/3", 0.3676], ["Li", "1b", 0, 0, 0.5], ["Mg", "2d", "1/3", "2/3", 0.777], ["Cl", "2d", "1/3", "2/3", 0.0187], ["Cl", "6i", 0.1622, 0.8378, 0.6739]], "relaxed_in": "r²SCAN+rVV10", "starting_structure": "a calculated one from the Alexandria database"}, "values": {"sites": {"Cs1": {"Vzz_1e21_V_per_m2": -5.15, "asymmetry": 0.0, "isotope": "133Cs", "quadrupole_coupling_size_MHz": 0.427, "highest_NQR_line_MHz": 0.091}, "Cs2": {"Vzz_1e21_V_per_m2": -0.92, "asymmetry": 0.0, "isotope": "133Cs", "quadrupole_coupling_size_MHz": 0.076, "highest_NQR_line_MHz": 0.016}, "Li": {"Vzz_1e21_V_per_m2": -0.02, "asymmetry": 0.0, "isotope": "7Li", "quadrupole_coupling_size_MHz": 0.02, "highest_NQR_line_MHz": 0.01}, "Mg": {"Vzz_1e21_V_per_m2": -1.12, "asymmetry": 0.0, "isotope": "25Mg", "quadrupole_coupling_size_MHz": 5.4, "highest_NQR_line_MHz": 1.62}, "Cl1": {"Vzz_1e21_V_per_m2": 5.09, "asymmetry": 0.0, "Vzz_axis": "along c (towards a neighbouring Mg)", "isotope": "35Cl", "quadrupole_coupling_size_MHz": 10.1, "highest_NQR_line_MHz": 5.03}, "Cl2": {"Vzz_1e21_V_per_m2": 5.75, "asymmetry": 0.04, "Vzz_axis": "along its bonds to Li and Mg", "isotope": "35Cl", "quadrupole_coupling_size_MHz": 11.4, "highest_NQR_line_MHz": 5.68}}}, "ground_state": {"method": "r²SCAN+rVV10", "program": "dft", "energy_above_hull_meV_per_atom": 54, "magnetic_order": "none"}, "notes_on_the_results": {"notes": ["By Löwdin's projections, Cl1's p orbital along the axis of Vzz holds 1.83 electrons, and the two across it 1.92 each on average; Cl2's p orbital along the axis of Vzz holds 1.87 electrons, and the two across it 1.89 each on average. These counts move charge from anions to cations, so they compare only between sites with like neighbours, and to about 0.03 electron. In our tests an imbalance of under 0.2 electron followed the gradient poorly."]}, "run_times": {"this_property": ["r²SCAN+rVV10 single point with electric field gradients (14 atoms, 108 k-points): 41 s on 4 vCPUs (Intel Xeon).", "r²SCAN+rVV10 single point (14 atoms, 108 k-points): 53 s on 4 vCPUs (Intel Xeon).", "Together these used 6.3 vCPU-minutes."]}}